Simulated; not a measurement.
{"formula": "Zr", "space_group": "P6/mmm", "property": "lattice thermal conductivity", "of": {"temperature_K": 600}, "method": {"name": "the phonons' Boltzmann equation with three-phonon, four-phonon and isotope scattering but none by electrons, and wave-like tunnelling between branches, on forces from r²SCAN", "program": "The DFT code, phono3py 4.13 and FourPhonon 1.3, with our own scripts for the force constants", "known_error": "In our test on six metals, against the lattice's part in published calculations that have the electrons' scattering, three came within 15% and three were about 2 to 4 times too high, and four carbides and nitrides that we checked for their high values were 4 to 9 times too high."}, "notes": ["The conductivity is a mean over directions, for the perfect lattice as it is at 0 K, whether or not that survives to this temperature.", "The force constants were fitted to the forces in 78 randomly displaced supercells.", "In r²SCAN the crystal has no gap, or one of under 0.1 eV. Heat that electrons carry, which is most of a good metal's, is left out, and so is their scattering of phonons. In our test, InAs, InSb and black phosphorus, whose calculated gaps are under 0.1 eV, came within 13% of their measured conductivities. Cu, TiC and θ-TaN came within 15% of the lattice's part in published calculations that have that scattering, but W was 4 times as high. Al was about 2 to 3.5 times as high as published even without it. TiN, HfN, TaC and NbC, which were checked for their high values, were 4 to 9 times as high as published lattice parts.", "The strongest bonds set the cubic forces' share, which says little of a loosely held atom.", "The carriers' medians are weighted by the heat that each mode carries, and that of the free path needn't be the product of the other two. These medians follow whichever modes still carry the heat, so more scattering can raise them.", "The carriers' speed along a direction is only its part that way, and the figures that name no direction are of the mean.", "Branches are counted from the lowest at each wavevector.", "The phonons' mesh has 5,625 wavevectors, and a listed mode's share of the heat is that of all its equivalent wavevectors together. The modes nearest Γ also stand for the longer waves that the mesh misses, so their shares, and those of the lowest frequencies, depend on the mesh. The four-phonon rates are sampled at random, so the lifetime and share of a mode that is scattered mostly that way can be far off.", "Tunnelling between branches is in the conductivity, and is left out of the shares of the heat and of the medians. Tunnelling isn't calculated again for any figure in grains, with one isotope or without four-phonon scattering.", "The grains' walls are taken to scatter every phonon.", "The heat capacity and the diffusivity too are the vibrations' alone.", "The supercells' electrons are smeared by 0.2 eV, which weakens any anomaly that comes from the Fermi surface.", "Wavevectors q are in the reciprocal axes of the conventional cell."], "values": {"conductivity_W_per_m_K": 5.6, "conductivity_by_axis_W_per_m_K": {"a": 4.1, "b": 4.1, "c": 8.7}, "isotopically_pure_conductivity_W_per_m_K": 5.8, "conductivity_in_100_nm_grains_W_per_m_K": 4.6, "lattice_thermal_diffusivity_mm2_per_s": 3.2, "isochoric_heat_capacity_MJ_per_m3_K": 1.77, "heat_carriers": {"median_free_path_nm": 13, "median_speed_km_per_s": 2.5, "median_lifetime_ps": 4.9, "percent_of_heat_capacity_that_carries_half_the_heat": 6.1}, "heat_carriers_along_the_best_direction": {"median_speed_km_per_s": 2.3, "median_lifetime_ps": 5.3, "percent_of_heat_capacity_that_carries_half_the_heat": 3.8}, "heat_carriers_along_the_worst_direction": {"median_speed_km_per_s": 1.8, "median_lifetime_ps": 4.5, "percent_of_heat_capacity_that_carries_half_the_heat": 2.7}, "frequency_below_which_heat_is_carried_cm-1": {"50%": 114, "90%": 156}, "percent_of_heat_by_frequency_cm-1": {"0 to 20": 3, "20 to 40": 11, "40 to 60": 9, "60 to 80": 8, "80 to 100": 8, "100 to 120": 13, "120 to 140": 23, "140 to 160": 14, "160 to 180": 7, "over 180": 2}, "percent_of_heat_by_branch": {"1": 9, "2": 15, "3": 20, "4": 12, "5": 16, "6": 14, "7 to 9": 14}, "modes_that_carry_the_most_heat": [{"branch": 3, "at": "q = (1/15, 0, 0)", "equivalent_wavevectors": 6, "frequency_cm-1": 25, "speed_km_per_s": 5.0, "lifetime_ps": 36, "percent_of_heat": 2.0}, {"branch": 3, "at": "q = (1/15, 0, 1/25)", "equivalent_wavevectors": 12, "frequency_cm-1": 32, "speed_km_per_s": 4.7, "lifetime_ps": 23, "percent_of_heat": 1.9}, {"branch": 3, "at": "q = (0, 0, 1/25)", "equivalent_wavevectors": 2, "frequency_cm-1": 24, "speed_km_per_s": 5.6, "lifetime_ps": 74, "percent_of_heat": 1.5}, {"branch": 3, "at": "q = (1/15, 0, 2/25)", "equivalent_wavevectors": 12, "frequency_cm-1": 50, "speed_km_per_s": 5.0, "lifetime_ps": 20, "percent_of_heat": 1.4}, {"branch": 2, "at": "q = (1/15, 0, 1/25)", "equivalent_wavevectors": 12, "frequency_cm-1": 22, "speed_km_per_s": 3.2, "lifetime_ps": 35, "percent_of_heat": 1.3}, {"branch": 1, "at": "q = (1/15, 0, 0)", "equivalent_wavevectors": 6, "frequency_cm-1": 13, "speed_km_per_s": 2.5, "lifetime_ps": 78, "percent_of_heat": 1.0}, {"branch": 2, "at": "q = (1/15, 0, 0)", "equivalent_wavevectors": 6, "frequency_cm-1": 13, "speed_km_per_s": 2.6, "lifetime_ps": 55, "percent_of_heat": 0.8}, {"branch": 1, "at": "q = (1/15, 0, 1/25)", "equivalent_wavevectors": 12, "frequency_cm-1": 17, "speed_km_per_s": 2.5, "lifetime_ps": 31, "percent_of_heat": 0.7}], "heat_capacity_weighted_anharmonic_linewidth_percent_of_frequency": 2.7, "cubic_forces_at_classical_thermal_displacements_percent_of_harmonic": 18, "four_phonon_percent_of_heat_carrying_phonons_scattering": 15, "tunnelling_percent_of_conductivity": 2}, "structure": {"cell": {"a": 5.039, "c": 3.157}, "sites": [["Zr", "1a", 0, 0, 0], ["Zr", "2d", "1/3", "2/3", 0.5]], "relaxed_in": "r²SCAN", "starting_structure": "a calculated one from the Materials Cloud three-dimensional crystals database, as copied in the data set Massive Atomic Diversity"}, "ground_state": {"method": "r²SCAN", "program": "dft", "energy_above_hull_meV_per_atom": 0, "magnetic_order": "none"}, "notes_on_the_results": {"notes": ["The conductivity would be 22% higher without four-phonon scattering, and 4% lower in the relaxation-time approximation.", "Our own correction for the longest sound waves, which phono3py's mesh samples poorly, gives 4% of the conductivity.", "A separate calculation of its harmonic spectrum, by frozen waves, found no imaginary mode at its own wavevectors."]}, "run_times": {"this_property": ["Drawing of randomly displaced supercells: 1 s on 4 vCPUs (Intel Xeon).", "r²SCAN single point, 76 runs: from 8 s (18 atoms, 45 k-points) to 48 s (30 atoms, 72 k-points) on 16 vCPUs, summing to 25 min.", "r²SCAN single point, 6 runs: from 26 s (18 atoms, 36 k-points) to 29 s (21 atoms, 3×3×3 k-mesh) on 4 vCPUs (AMD EPYC), summing to 2.7 min.", "phono3py and FourPhonon, phonon Boltzmann transport with three-phonon scattering and randomly sampled four-phonon processes, after a fit of force constants to given forces (3 atoms, 5,625 three-phonon q-points): 4.6 min on 16 vCPUs (Intel Xeon).", "Together these used 8.1 vCPU-hours."]}}